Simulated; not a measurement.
{"formula": "Cs2SnGe3O9", "space_group": "P6_3/m", "property": "phonon spectrum", "method": {"name": "harmonic phonons by finite displacements in r²SCAN", "program": "The DFT code for the forces and phonopy 4.13 for the interpolation, with our own scripts for the force constants and sums", "known_error": "In our tests of r²SCAN on insulators without moments, the highest optical frequency at Γ, without any longitudinal shift, was typically 1.3% from the measured one (91 crystals) and the entropy at 298 K 1.2% (62), with nine in ten within about 6 and 4%, but one soft polar mode was 30% too low."}, "notes": ["The force constants are from frozen waves at 4 distinct wavevectors, on a superlattice that is at least 14 Å across.", "The LO–TO splitting is from Born charges and ε∞ found by perturbation theory with r²SCAN.", "The sums over the modes are given whether or not the crystal survives to each temperature, and leave out anharmonicity and thermal expansion.", "An instability between the calculated wavevectors could be missed, as could a weak one to a uniform strain.", "The Debye temperature is that of a Debye spectrum with the same mean frequency, and can lie far from the usual one, which rests on the sound waves.", "The dispersion's lines are in the reciprocal axes of the conventional cell, and run from Γ up to the wave that doubles the primitive cell. A point with * is interpolated, which is least sure for the lowest branches, and can make a real mode imaginary. At ζ = 0 the longitudinal modes have their shift for that direction.", "The values leave out spin–orbit coupling.", "The remaining notes are on the crystal's structure and ground state.", "The gap in r²SCAN is typically 20 to 30% too narrow, by our tests."], "structure": {"cell": {"a": 7.316, "c": 10.511}, "sites": [["Cs", "4f", "1/3", "2/3", 0.0592], ["Sn", "2b", 0, 0, 0], ["Ge", "6h", 0.3742, 0.2336, 0.25], ["O", "6h", 0.4951, 0.076, 0.25], ["O", "12i", 0.031, 0.2466, 0.6088]], "relaxed_in": "r²SCAN", "starting_structure": "a measured one from the Crystallography Open Database"}, "values": {"has_imaginary_modes": false, "highest_frequency_cm-1": 939, "optical_frequencies_at_gamma_cm-1": [59, 59, 59, 65, 65, 68, 68, 74, 76, 77, 83, 83, 83, 83, 111, 117, 117, 120, 120, 128, 138, 150, 150, 162, 163, 163, 171, 171, 175, 175, 197, 203, 203, 208, 220, 227, 232, 232, 242, 260, 260, 273, 273, 280, 280, 283, 283, 293, 297, 354, 361, 361, 375, 375, 377, 390, 390, 404, 410, 420, 420, 428, 441, 485, 488, 500, 500, 500, 500, 753, 753, 778, 779, 784, 784, 793, 793, 816, 837, 837, 870, 879, 879, 887, 887, 905, 939], "frequencies_at_zone_boundary_cm-1": {"M": [43, 43, 56, 57, 59, 60, 62, 62, 65, 68, 69, 72, 75, 78, 79, 86, 87, 100, 104, 107, 118, 127, 128, 145, 145, 145, 152, 155, 161, 164, 177, 178, 185, 186, 202, 203, 204, 212, 220, 238, 239, 255, 260, 265, 277, 285, 285, 289, 289, 299, 305, 316, 329, 346, 367, 375, 386, 392, 395, 397, 398, 402, 412, 421, 424, 448, 486, 487, 499, 499, 516, 523, 753, 771, 776, 777, 784, 792, 793, 816, 837, 839, 847, 875, 879, 881, 888, 893, 901, 928], "A": [44, 44, 44, 44, 61, 61, 69, 69, 69, 69, 73, 73, 88, 88, 88, 88, 93, 93, 115, 115, 115, 115, 144, 144, 152, 152, 153, 153, 153, 153, 174, 174, 174, 174, 219, 219, 219, 219, 230, 230, 254, 254, 266, 266, 266, 266, 282, 282, 282, 282, 303, 303, 365, 365, 365, 365, 368, 368, 406, 406, 408, 408, 408, 408, 441, 441, 487, 487, 500, 500, 500, 500, 762, 762, 762, 762, 778, 778, 821, 821, 821, 821, 879, 879, 883, 883, 883, 883, 929, 929], "L": [52, 52, 60, 60, 62, 62, 63, 63, 64, 64, 66, 66, 82, 82, 90, 90, 100, 100, 115, 115, 123, 123, 128, 128, 139, 139, 143, 143, 156, 156, 182, 182, 187, 187, 194, 194, 217, 217, 228, 228, 251, 251, 267, 267, 275, 275, 288, 288, 299, 299, 305, 305, 337, 337, 370, 370, 379, 379, 397, 397, 412, 412, 418, 418, 432, 432, 487, 487, 499, 499, 518, 518, 762, 762, 776, 776, 783, 783, 816, 816, 822, 822, 870, 870, 885, 885, 889, 889, 914, 914]}, "dispersion_cm-1": {"(ζ, 0, 0)": {"ζ = 0": [0, 0, 0, 59, 59, 59, 65, 65, 68, 68, 74, 76, 77, 83, 83, 83, 91, 111, 117, 117, 120, 120, 128, 138, 150, 150, 162, 163, 163, 171, 171, 175, 175, 197, 203, 203, 208, 220, 227, 232, 242, 246, 260, 260, 273, 280, 280, 283, 283, 293, 297, 304, 354, 361, 361, 375, 377, 390, 390, 397, 404, 410, 420, 420, 428, 441, 485, 488, 500, 500, 500, 531, 753, 753, 778, 779, 784, 793, 793, 816, 837, 837, 858, 870, 879, 879, 887, 888, 905, 939], "ζ = 1/4*": [32, 36, 43, 59, 59, 61, 61, 65, 67, 68, 69, 71, 76, 79, 84, 87, 87, 90, 112, 112, 116, 132, 135, 141, 143, 145, 153, 160, 163, 166, 169, 185, 186, 190, 199, 202, 204, 213, 222, 239, 240, 253, 262, 268, 276, 276, 283, 285, 287, 297, 300, 302, 345, 357, 364, 372, 382, 391, 395, 397, 401, 406, 413, 421, 426, 447, 486, 487, 499, 501, 507, 528, 753, 762, 777, 778, 784, 793, 793, 816, 837, 838, 853, 868, 879, 885, 887, 889, 903, 933], "ζ = 1/2": [43, 43, 56, 57, 59, 60, 62, 62, 65, 68, 69, 72, 75, 78, 79, 86, 87, 100, 104, 107, 118, 127, 128, 145, 145, 145, 152, 155, 161, 164, 177, 178, 185, 186, 202, 203, 204, 212, 220, 238, 239, 255, 260, 265, 277, 285, 285, 289, 289, 299, 305, 316, 329, 346, 367, 375, 386, 392, 395, 397, 398, 402, 412, 421, 424, 448, 486, 487, 499, 499, 516, 523, 753, 771, 776, 777, 784, 792, 793, 816, 837, 839, 847, 875, 879, 881, 888, 893, 901, 928]}, "(ζ, ζ, 0)": {"ζ = 0": [0, 0, 0, 59, 59, 59, 65, 65, 68, 68, 74, 76, 77, 83, 83, 83, 91, 111, 117, 117, 120, 120, 128, 138, 150, 150, 162, 163, 163, 171, 171, 175, 175, 197, 203, 203, 208, 220, 227, 232, 242, 246, 260, 260, 273, 280, 280, 283, 283, 293, 297, 304, 354, 361, 361, 375, 377, 390, 390, 397, 404, 410, 420, 420, 428, 441, 485, 488, 500, 500, 500, 531, 753, 753, 778, 779, 784, 793, 793, 816, 837, 837, 858, 870, 879, 879, 887, 888, 905, 939], "ζ = 1/3*": [47, 47, 52, 58, 59, 59, 63, 64, 64, 67, 67, 69, 72, 72, 79, 92, 92, 96, 114, 114, 122, 132, 132, 136, 144, 144, 152, 157, 157, 160, 160, 167, 185, 200, 200, 202, 210, 217, 217, 219, 257, 257, 257, 278, 278, 278, 284, 284, 288, 304, 304, 327, 328, 328, 372, 372, 394, 395, 395, 396, 396, 398, 404, 424, 438, 438, 487, 487, 497, 500, 520, 520, 766, 766, 771, 778, 778, 793, 793, 816, 838, 838, 866, 866, 866, 888, 890, 890, 900, 927], "ζ = 1/2": [43, 43, 56, 57, 59, 60, 62, 62, 65, 68, 69, 72, 75, 78, 79, 86, 87, 100, 104, 107, 118, 127, 128, 145, 145, 145, 152, 155, 161, 164, 177, 178, 185, 186, 202, 203, 204, 212, 220, 238, 239, 255, 260, 265, 277, 285, 285, 289, 289, 299, 305, 316, 329, 346, 367, 375, 386, 392, 395, 397, 398, 402, 412, 421, 424, 448, 486, 487, 499, 499, 516, 523, 753, 771, 776, 777, 784, 792, 793, 816, 837, 839, 847, 875, 879, 881, 888, 893, 901, 928]}, "(0, 0, ζ)": {"ζ = 0": [0, 0, 0, 59, 59, 59, 65, 65, 68, 68, 74, 77, 82, 83, 83, 83, 83, 111, 117, 117, 120, 120, 128, 138, 150, 150, 162, 163, 163, 171, 171, 175, 175, 197, 203, 203, 208, 220, 232, 232, 242, 260, 260, 272, 273, 273, 280, 280, 283, 283, 293, 315, 354, 361, 361, 375, 375, 377, 390, 390, 404, 410, 420, 420, 438, 441, 485, 488, 500, 500, 500, 500, 753, 753, 778, 779, 784, 784, 793, 793, 837, 837, 870, 879, 879, 887, 887, 903, 905, 939], "ζ = 1/4*": [22, 22, 41, 56, 56, 60, 68, 68, 69, 69, 71, 77, 83, 83, 84, 94, 94, 101, 101, 105, 127, 127, 131, 142, 149, 149, 159, 160, 160, 171, 172, 172, 175, 175, 208, 208, 223, 229, 229, 230, 239, 262, 262, 267, 271, 271, 281, 281, 283, 283, 296, 311, 359, 362, 362, 371, 371, 375, 397, 397, 404, 408, 417, 417, 439, 441, 486, 488, 500, 500, 500, 500, 755, 755, 773, 773, 778, 779, 806, 806, 833, 833, 872, 880, 880, 886, 886, 891, 918, 936], "ζ = 1/2": [44, 44, 44, 44, 61, 61, 69, 69, 69, 69, 73, 73, 88, 88, 88, 88, 93, 93, 115, 115, 115, 115, 144, 144, 152, 152, 153, 153, 153, 153, 174, 174, 174, 174, 219, 219, 219, 219, 230, 230, 254, 254, 266, 266, 266, 266, 282, 282, 282, 282, 303, 303, 365, 365, 365, 365, 368, 368, 406, 406, 408, 408, 408, 408, 441, 441, 487, 487, 500, 500, 500, 500, 762, 762, 762, 762, 778, 778, 821, 821, 821, 821, 879, 879, 883, 883, 883, 883, 929, 929]}}, "density_of_states": {"bin_width_cm-1": 50, "percent_of_modes": [2, 17, 10, 10, 6, 10, 4, 7, 7, 4, 3, 0, 0, 0, 0, 7, 4, 7, 2]}, "mean_frequency_cm-1": 353, "mean_frequency_by_element_cm-1": {"Cs": 69, "Sn": 212, "Ge": 300, "O": 450}, "debye_temperature_of_the_mean_frequency_K": 678, "widest_gap_cm-1": 222, "branch_groups": [{"branches": 66, "range_cm-1": [0, 448], "kinetic_energy_percent": {"O": 51, "Ge": 22, "Cs": 18}}, {"branches": 2, "range_cm-1": [485, 488], "kinetic_energy_percent": {"O": 93}}, {"branches": 4, "range_cm-1": [497, 531], "kinetic_energy_percent": {"O": 62, "Ge": 37}}, {"branches": 10, "range_cm-1": [753, 839], "kinetic_energy_percent": {"O": 87, "Ge": 13}}, {"branches": 8, "range_cm-1": [847, 939], "kinetic_energy_percent": {"O": 93}}], "zero_point_energy_meV_per_atom": 65.7, "vibrational_free_energy_meV_per_atom": {"50 K": 65, "100 K": 62, "200 K": 49, "298 K": 28, "600 K": -72, "1000 K": -259}, "vibrational_entropy_J_per_K_mol_atoms": {"50 K": 2.9, "100 K": 8.0, "200 K": 17.0, "298 K": 23.9, "600 K": 38.8, "1000 K": 50.8}, "isochoric_heat_capacity_J_per_K_mol_atoms": {"50 K": 5.1, "100 K": 10.0, "200 K": 15.8, "298 K": 19.0, "600 K": 22.9, "1000 K": 24.1}, "isochoric_specific_heat_at_298_K_J_per_g_K": 0.382, "mean_on_site_force_constant_N_per_m": {"Cs": 42, "Sn": 427, "Ge": 586, "O": 263}, "rms_displacement_along_one_axis_at_298_K_Å": {"Cs": 0.117, "Sn": 0.069, "Ge": 0.073, "O": 0.112}, "rms_displacement_along_one_axis_at_0_K_Å": {"Cs": 0.044, "Sn": 0.031, "Ge": 0.036, "O": 0.063}, "rms_displacement_by_axis_at_298_K_Å": {"Cs": {"c": 0.118, "perpendicular to c": 0.117}, "Sn": {"c": 0.062, "perpendicular to c": 0.073}, "Ge": {"c": 0.076, "perpendicular to c": 0.072}, "O": {"c": 0.121, "perpendicular to c": 0.107}}}, "ground_state": {"method": "r²SCAN", "program": "dft", "energy_above_hull_meV_per_atom": 0, "magnetic_order": "none"}, "notes_on_the_results": {"notes": ["The optical frequencies at Γ are without the shift of the longitudinal modes, which takes none above the highest.", "The zone's boundary is listed only where a wave doubles the cell. The softest mode there has 67% of its kinetic energy on Cs, 22% on O and 11% on Ge, and moves the atoms mostly along c. O moves furthest."]}, "run_times": {"this_property": ["r²SCAN single point (30 atoms, 48 k-points): 20 s on 4 vCPUs (AMD EPYC).", "r²SCAN single point, 76 runs: from 15 s (30 atoms, 48 k-points) to 43 s (60 atoms, 24 k-points) on 16 vCPUs (AMD EPYC), summing to 38 min.", "r²SCAN DFPT permittivity and Born charges with their ground state (30 atoms, 48 k-points, further k-points of its own for the field's response): 35 s on 16 vCPUs (AMD EPYC).", "phonopy, phonon spectrum and thermal properties from given force constants (30 atoms): 6 s on 4 vCPUs (AMD EPYC).", "phonopy, phonon density of states from given force constants (30 atoms): 4 s on 4 vCPUs (AMD EPYC).", "phonopy, phonon dispersion from given force constants (30 atoms): 2 s on 4 vCPUs (AMD EPYC).", "Together these used 10 vCPU-hours."]}}